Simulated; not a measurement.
{"formula": "La4YSe5", "space_group": "I4/m", "property": "relaxed structure and formation energy", "method": {"name": "r²SCAN+rVV10", "program": "dft"}, "notes": ["A learned potential took the relaxation's first steps, and DFT finished it. No distortion of lower symmetry was looked for, except any that an order of spins or orbitals brings, so the crystal may be unstable against one.", "The hull is built from a list of measured and predicted phases of these elements, in the same method. Most of those were relaxed by a learned potential and then loosely by DFT, which in a few left the potential's cell as it was.", "In our tests the cohesive energies of 22 transition metals missed by 0.4 eV per atom on average, and a compound carries its elements' errors in proportion.", "The states at the Fermi level are averaged over about 0.1 eV.", "A label such as Se1 counts that element's sites, in the structure's order.", "The formation energy is relative to double hcp La, hcp Y (ferromagnetic in r²SCAN+rVV10, unlike the real metal; the moments lower that metal by about 40 meV per Y atom) and trigonal Se.", "Our list of phases has no other structure of this formula, so none was compared."], "structure": {"cell": {"a": 9.5, "c": 6.027}, "sites": [["La", "8h", 0.1962, 0.4047, 0], ["Y", "2a", 0, 0, 0], ["Se", "2b", 0, 0, 0.5], ["Se", "8h", 0.0996, 0.7125, 0]], "relaxed_in": "r²SCAN+rVV10", "before_relaxation": {"source": "a calculated one from the Alexandria database", "space_group": "I4/m", "cell": {"a": 9.536, "c": 6.053}, "sites": [["La", "8h", 0.1975, 0.4033, 0], ["Y", "2a", 0, 0, 0], ["Se", "2b", 0, 0, 0.5], ["Se", "8h", 0.099, 0.7104, 0]]}}, "values": {"formation_energy_eV_per_atom": -2.217, "energy_above_hull_meV_per_atom": 13, "cohesive_energy_eV_per_atom": 5.69, "band_gap_eV": 0.0, "states_at_fermi_level_per_eV_per_atom": 0.59, "unenhanced_sommerfeld_coefficient_mJ_per_K2_per_mol_of_atoms": 1.39, "density_g_per_cm3": 6.35, "volume_Å3_per_atom": 27.2, "magnetic_order": "none", "dimensions_of_bonding": 3, "is_polar": false, "nearest_neighbours_Å": {"Y–Se": 2.89, "La–Se": 3.02}, "neighbours": {"La": "6 Se (4 at 3.02, 1 at 3.03 and 1 at 3.06 Å) [LaSe₆ octahedron, angles 85 to 94°]", "Y": "6 Se (4 at 2.89 and 2 at 3.01 Å) [YSe₆ octahedron]", "Se1": "2 Y at 3.01 Å and 4 La at 3.02 Å", "Se2": "1 Y at 2.89 Å and 5 La (3 at 3.02, 1 at 3.03 and 1 at 3.06 Å)"}, "lowest_mixture_of_other_formulas": [{"formula": "LaSe", "space_group": "Fm-3m", "share_of_atoms": 0.6, "formation_energy_eV_per_atom": -2.274, "structure_is_from": "the Materials Project"}, {"formula": "LaYSe2", "space_group": "R-3m", "share_of_atoms": 0.4, "formation_energy_eV_per_atom": -2.164, "structure_is_by_analogy": true}], "energy_above_that_mixture_meV_per_atom": 13}, "notes_on_the_results": {"notes": ["Through its 6 Se, La shares edges with 9 La and 3 Y, and corners with 5 La (La–Se–La 174 to 180°) and 1 Y. Through its 6 Se, Y shares edges with 12 La, and corners with 4 La and 2 Y (Y–Se–Y 180°).", "The relaxed crystal is itself among the listed phases, one from Alexandria.", "No lower state came from starting with parallel or opposed spins."], "on_the_method": {"known_error": "On compounds with a large volume per atom in our tests, it missed measured formation enthalpies by 0.06 eV per atom and volumes by 1.7% on average. Its competing phases and elements may have used any of our builds. Put on one zero, their energies agreed within 0.13 meV per atom in nine of ten, but about one magnetic run in fifty ended in another state."}}, "run_times": {"relaxation_and_ground_state": ["The learned potential PET-MAD, first guess at the structure, which DFT may not use (10 atoms): 10 s on 4 vCPUs (AMD EPYC).", "r²SCAN+rVV10 single point, 2 runs (10 atoms): 13 s (32 k-points, spin-polarised) and 13 s (160 k-points, light settings) on 4 vCPUs (AMD EPYC).", "r²SCAN+rVV10 single point, 9 runs: from 8 s (10 atoms, 320 k-points) to 25 s (20 atoms, 80 k-points, spin-polarised, light settings) on 16 vCPUs (AMD EPYC), summing to 2.1 min.", "r²SCAN+rVV10 relaxation (10 atoms, 160 k-points, 5 steps): 13 s on 16 vCPUs (AMD EPYC).", "r²SCAN+rVV10 single point with band energies (10 atoms, 180 k-points, bands at 112 k-points): 12 s on 16 vCPUs (AMD EPYC).", "Together these used 43 vCPU-minutes."]}}